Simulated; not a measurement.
{"formula": "RbScO2", "space_group": "R-3m", "property": "band gap", "method": {"name": "HSE06, without phonons or spin–orbit coupling, but for the values that name the coupling", "program": "dft"}, "notes": ["Coordinates of k are in the reciprocal axes of the conventional cell."], "structure": {"cell": {"a": 3.25, "c": 19.21}, "sites": [["Rb", "3a", 0, 0, 0], ["Sc", "3b", 0, 0, 0.5], ["O", "6c", 0, 0, 0.2226]], "relaxed_in": "r²SCAN", "starting_structure": "a calculated one from the Materials Project"}, "values": {"band_gap_eV": 4.92, "gap_type": "indirect", "valence_top_at": "Γ", "conduction_bottom_at": "zone-boundary point k = (0, 0.5, 1)", "least_direct_gap_eV": 5.32, "least_direct_gap_at": "zone-boundary point k = (0, 0.5, 1)", "band_gap_with_spin_orbit_eV": 4.91}, "ground_state": {"method": "r²SCAN", "program": "dft", "energy_above_hull_meV_per_atom": 0, "band_gap_eV": 3.84, "magnetic_order": "none"}, "notes_on_the_results": {"notes": ["The gap with spin–orbit coupling is HSE06's, less the 0.01 eV that the coupling takes from the gap in r²SCAN on this structure."], "on_the_method": {"known_error": "In our tests on crystals other than halides to which it gave 4 to 6 eV, HSE06 missed 14 measured band gaps by 0.4 eV on average, nearly always too narrow, and 28 edges of absorption by as much, either way."}}, "run_times": {"this_property": ["HSE06 single point with band energies (4 atoms, 100 k-points, bands at 3 k-points): 6 s on 16 vCPUs (AMD EPYC).", "r²SCAN+SOC single point with band energies (4 atoms, 196 k-points, with a search for the band edges over many further k-points): 10 s on 4 vCPUs (AMD EPYC).", "Together these used 2.3 vCPU-minutes.", "Of these, the runs added for a study of the band edges with spin–orbit coupling (methods run: r²SCAN+SOC) used 40 vCPU-seconds.", "A calculation may also rest on runs that weren't added for it."]}}